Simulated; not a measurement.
{"formula": "GaAlF6", "space_group": "R-3", "property": "point defect", "of": {"defect": "F vacancy"}, "method": {"name": "HSE06 supercell at one k-point, with the atoms held where r²SCAN left them after a search in PBEsol, and corrected for its size", "program": "VASP 6.6.1, with our DFT code for the band gap and the permittivities, and pydefect 0.10.1 for the correction", "known_error": "Seven anion vacancies' levels were 0.5 eV from measured ones on average."}, "notes": ["Charges from +1 to −1 were calculated, in a supercell of 64 atoms whose images lie 9.8 Å apart. There, at one mean-value k-point, away from Γ, VASP relaxed seven defect structures with PBEsol, and then, with r²SCAN, the best at each charge that the defect held. A relaxation stops, often at its first step in the second functional, once it is predicted to gain under 4 meV more in the first or 8 meV in the second, and that gain is counted. One that runs out of steps may have up to 50 meV left. The size correction (after Kumagai and Oba) uses a static permittivity of 5.2 to 5.7 by axis.", "The remaining notes are on the crystal's structure and ground state.", "The gap of a halide in r²SCAN is typically 25 to 35% too narrow, by our tests."], "caution": "Some of these results are doubtful; see the notes after them.", "values": {"host_band_gap_eV": 8.92, "stable_charges": [1, -1], "further_charges_may_be_stable": true, "transition_levels": [{"charges": "+1/-1", "above_valence_band_eV": 6.58, "below_conduction_band_eV": 2.34}]}, "structure": {"cell": {"a": 4.903, "c": 12.792}, "sites": [["Ga", "3a", 0, 0, 0], ["Al", "3b", 0, 0, 0.5], ["F", "18f", 0.0082, 0.3986, 0.2481]], "relaxed_in": "r²SCAN", "starting_structure": "a calculated one from the Alexandria database"}, "ground_state": {"method": "r²SCAN", "program": "our DFT code", "energy_above_hull_meV_per_atom": 4, "magnetic_order": "none"}, "notes_on_the_results": {"notes": ["VASP then ran HSE06 on three of the defect's structures and on the perfect cell, with the atoms held. Those are the states that were stable in r²SCAN or might become so, and the hybrid hasn't tested any other charge. The valence-band top is the perfect cell's highest level, moved by r²SCAN's step from its k-point to the true top, and the gap of 8.9 eV is HSE06's by our DFT code.", "As the Fermi level rises through the gap, the defect's charge goes from +1 to −1. (+1/−1) lies 6.58 eV above the valence-band top and 2.34 eV below the conduction-band bottom. It takes more than one electron at once, but there the charge 0 lies 0.10 eV higher, so near that a negative U isn't shown.", "Counting from the valence-band top, the study from r²SCAN's energies, in the same gap, has (+1/0) at 6.52 eV; (0/−1) at 6.52 eV.", "At a charge of +1, its nearest Al (at first 1.81 Å away) moves about 0.25 Å outwards, and its nearest Ga (at first 1.89 Å away) moves about 0.3 Å outwards. At a charge of −1, its nearest Al (at first 1.81 Å away) moves about 0.1 Å inwards, and its nearest Ga (at first 1.89 Å away) moves about 0.85 Å inwards.", "HSE06 often makes so wide a gap too narrow, by a few tenths of an eV or, in the widest, by over 2 eV, so levels may lie further from one edge or both than is given, and one just inside the true gap may be missed."]}, "run_times": {"this_property": ["Our DFT code, r²SCAN single point (8 atoms, 100 k-points): 5 s on 4 vCPUs (AMD EPYC).", "Our DFT code, HSE06 single point with band energies (8 atoms, 4×4×4 k-mesh, bands at 1 k-point): 15 s on 16 vCPUs (AMD EPYC).", "Our DFT code, r²SCAN single point with band energies (8 atoms, 6×6×6 k-mesh, bands at 4 k-points): 6 s on 4 vCPUs (AMD EPYC).", "Our DFT code, r²SCAN DFPT Γ-point phonons, permittivity and Born charges with their ground state (8 atoms, 100 k-points, further k-points of its own for the field's response): 11 s on 16 vCPUs (AMD EPYC).", "pydefect, finite-size charge corrections, 8 runs: 2 to 3 s each on 4 vCPUs, summing to 21 s.", "Its runs, timed or not, include those on the perfect crystal, and the semilocal search for the defect's structures."]}}